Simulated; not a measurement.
{"formula": "AgAlSiSe4", "space_group": "I-4", "property": "point defect", "of": {"defect": "N on Se's site"}, "method": {"name": "HSE06 supercell at one k-point, with the atoms held where r²SCAN+rVV10 left them after a search in PBEsol, and corrected for its size", "program": "VASP 6.6.1, with our DFT code for the band gap and the permittivities, and pydefect 0.10.1 for the correction", "known_error": "Only two deep acceptors' levels were checked, which were 0.06 and 0.13 eV deeper than measured; it binds localised holes less deeply than our study in r²SCAN, by up to 2 eV in the widest gaps."}, "notes": ["Charges from +1 to −1 were calculated, in a supercell of 56 atoms whose images lie 11.5 Å apart. There, at one mean-value k-point, away from Γ, VASP relaxed ten defect structures with PBEsol, and then, with r²SCAN+rVV10, the best at each charge that the defect held. A relaxation stops, often at its first step in the second functional, once it is predicted to gain under 4 meV more in the first or 8 meV in the second, and that gain is counted. One that runs out of steps may have up to 50 meV left. The size correction (after Kumagai and Oba) uses a static permittivity of 8.5 to 8.7 by axis.", "Only the nearest neighbours are listed, so longer bonds may be left out.", "The remaining notes are on the crystal's structure and ground state.", "r²SCAN+rVV10 puts Cu's and Ag's filled d levels too high, so such a compound's gap is typically 0.6 to 1.1 eV too narrow, and can close."], "caution": "Some of these results are doubtful; see the notes after them.", "structure": {"cell": {"a": 5.766, "c": 10.184}, "sites": [["Ag", "2a", 0, 0, 0], ["Al", "2c", 0, 0.5, 0.25], ["Si", "2b", 0, 0, 0.5], ["Se", "8g", 0.2166, 0.2304, 0.6354]], "relaxed_in": "r²SCAN+rVV10", "starting_structure": "a guess, made by putting other elements into a structure that a learned potential had relaxed, and scaling its cell"}, "values": {"host_band_gap_eV": 2.94, "stable_charges": [0, -1], "further_charges_may_be_stable": true, "transition_levels": [{"charges": "0/-1", "above_valence_band_eV": null, "below_conduction_band_eV": null}]}, "ground_state": {"method": "r²SCAN+rVV10", "program": "our DFT code", "energy_above_hull_meV_per_atom": 0, "magnetic_order": "none"}, "notes_on_the_results": {"notes": ["VASP then ran HSE06 on two of the defect's structures and on the perfect cell, with the atoms held. Those are the states that were stable in r²SCAN or might become so, and the hybrid hasn't tested any other charge. The valence-band top is the perfect cell's highest level, moved by r²SCAN's step from its k-point to the true top, and the gap of 2.9 eV is HSE06's by our DFT code.", "As the Fermi level rises through the gap, the defect's charge goes from 0 to −1. (0/−1) isn't settled: at a charge of 0, the study in r²SCAN, with self-interaction taken out, traps its hole, and the hybrid binds it less than that study does, and by under 0.6 eV if at all, on a structure from that study. It isn't known whether the defect can turn positive.", "Counting from the valence-band top, the study from r²SCAN+rVV10's energies, in the same gap, has (0/−1) at 0.42 eV. That study's energy at a charge of 0 isn't plain r²SCAN's, whose self-interaction tends to spread a carrier. The trapped hole's energy is taken from its orbital, as calculated in the same structure without that carrier.", "At a charge of −1, it has 1 Si at 1.65 Å, 1 Al at 1.79 Å and 1 Ag at 2.23 Å, where Se had 1 Si at 2.29 Å, 1 Al at 2.41 Å and 1 Ag at 2.64 Å, and lies 0.6 Å off the site.", "With self-interaction taken out, the study in r²SCAN traps a hole 0.42 eV from the valence-band top, at a charge of 0. Methods can differ by half an eV or more on such a carrier, even on one structure.", "These further numbers aren't settled. A state at a charge of 0 isn't counted, since a carrier is bound less than in r²SCAN with its self-interaction taken out. If it is counted, then by HSE06's own states, at 0 and −1, (0/−1) lies 0.25 eV above the valence-band top.", "No starting structure put a second hole into the first one's distortion, so a state with two may lie lower than any here, which would deepen its level or add one.", "HSE06 often makes so wide a gap too narrow, by a few tenths of an eV or, in the widest, by over 2 eV, so levels may lie further from one edge or both than is given, and one just inside the true gap may be missed."]}, "run_times": {"this_property": ["Our DFT code, r²SCAN single point, 2 runs (7 atoms): 13 s (245 k-points) and 14 s (4×4×4 k-mesh) on 4 vCPUs (AMD EPYC).", "Our DFT code, r²SCAN single point with band energies, 2 runs (7 atoms, 4×4×4 k-mesh): 12 s (bands at 19 k-points) and 20 s (bands at 63 k-points) on 4 vCPUs (AMD EPYC).", "Our DFT code, HSE06 single point with band energies (7 atoms, 4×4×4 k-mesh, bands at 4 k-points): 25 s on 16 vCPUs (AMD EPYC).", "Our DFT code, r²SCAN single point with band energies (7 atoms, 5×5×5 k-mesh, bands at 4 k-points): 6 s on 4 vCPUs (AMD EPYC).", "Our DFT code, r²SCAN DFPT Γ-point phonons, permittivity and Born charges with their ground state (7 atoms, 5×5×5 k-mesh, further k-points of its own for the field's response): 29 s on 16 vCPUs (Intel Xeon).", "pydefect, finite-size charge corrections, 13 runs: 2 to 3 s each on 4 vCPUs, summing to 28 s.", "Its runs, timed or not, include those on the perfect crystal, and the semilocal search for the defect's structures."]}}